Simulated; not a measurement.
{"formula": "CsMn2F6", "space_group": "Imma", "property": "effective masses", "method": {"name": "r²SCAN+U without spin–orbit coupling or phonons, as the bare bands' conductivity masses, averaged over each edge's carriers at 300 K", "program": "The DFT code and BoltzTraP2 26.3.1", "known_error": "We have no test on magnets, whose masses depend strongly on the functional and the U."}, "notes": ["A carrier's mass is the harmonic mean over directions.", "The distance to the next band is the least at one k-point, among the states within 0.1 eV of the edge.", "A density-of-states mass is that of one band with both spins which would hold as many carriers.", "The moments are held in their order, which a real crystal may have lost at 300 K. Another order, even of nearly the same energy, can halve or double a heavy mass.", "These masses can depend strongly on the U, and with the same U two codes differed by a quarter in one of our tests. Real carriers in such a crystal may hop as small polarons, which are left out.", "Coordinates of k are in the reciprocal axes of the conventional cell.", "The remaining notes are on the crystal's structure and ground state.", "In our tests on five chlorides and bromides, the gap in r²SCAN with a U was up to 1.5 eV too narrow. We have tested no fluoride, whose gap may be several eV too narrow.", "r²SCAN+U can choose the wrong magnetic order, or give one to a crystal that really has none."], "caution": "Some of these results are doubtful; see the notes after them.", "structure": {"cell": {"a": 7.408, "b": 7.728, "c": 10.421}, "sites": [["Cs", "4e", 0, 0.25, 0.6274], ["Mn", "4a", 0, 0, 0], ["Mn", "4c", 0.25, 0.25, 0.25], ["F", "4e", 0, 0.25, 0.3289], ["F", "4e", 0, 0.25, 0.9243], ["F", "16j", 0.183, 0.055, 0.1213]], "relaxed_in": "r²SCAN+U (U = 1.7 eV on Mn)", "starting_structure": "a guess, made by putting other elements into another crystal's structure, and relaxing or resizing it with learned potentials"}, "values": {"electron_mass_mₑ": 0.96, "electron_masses_by_direction_mₑ": {"along c": 0.78, "along b": 0.99, "along a": 1.2}, "electron_density_of_states_mass_mₑ": 0.54, "effective_density_of_conduction_states_at_300_K_per_cm3": 9.9e+18, "conduction_bottom_at": "zone-boundary point k = (0, 0, 1)", "distance_to_the_next_conduction_band_of_its_spin_eV": 0.12, "distance_to_the_conduction_bottom_of_the_other_spin_eV": 3.01, "hole_mass_mₑ": 1.0, "hole_masses_by_direction_mₑ": {"along b": 0.88, "along c": 0.91, "along a": 1.4}, "hole_density_of_states_mass_mₑ": 0.58, "effective_density_of_valence_states_at_300_K_per_cm3": 1.1e+19, "valence_top_at": "zone-boundary point k = (0, 0, 1)", "distance_to_the_next_valence_band_of_its_spin_eV": 0.32, "distance_to_the_valence_top_of_the_other_spin_eV": "over 3"}, "ground_state": {"method": "r²SCAN+U", "program": "dft", "energy_above_hull_meV_per_atom": 0, "magnetic_order": "ferromagnetic"}, "notes_on_the_results": {"notes": ["Holes, whose edge lies at the zone-boundary point k = (0, 0, 1): 0.88 mₑ along b, 0.91 along c and 1.44 along a, with a harmonic mean of 1.02. Their density-of-states mass, that of one band with both spins which would hold as many carriers as all their valleys do, is 0.58 mₑ. At the edge's own wavevector, the next band of its spin lies 0.56 eV lower. Among the states within 0.1 eV of the edge, that vertical distance falls to about 0.32 eV. The other spin's edge lies about 3.35 eV lower.", "The gap of these bands, 0.24 eV, is well under HSE06's, 1.12, but HSE06 can overstate the gaps of such compounds, so either may be the nearer.", "The real crystal may be a metal, without these band edges."]}, "run_times": {"this_property": ["r²SCAN+U single point with band energies, 5 runs (18 atoms, 5×5×5 k-mesh, spin-polarised): from 39 s (bands at 38 k-points) to 75 s (bands at 320 k-points) on 16 vCPUs (Intel Xeon), summing to 4.5 min.", "BoltzTraP2, band interpolation and Boltzmann transport (18 atoms, 4 bands, 499 irreducible k-points): 5 s on 4 vCPUs (AMD EPYC).", "Together these used 72 vCPU-minutes."]}}